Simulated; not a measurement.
{"series": "A film of a wurtzite-type crystal (0001), 8 cation planes thick, at the polar bulk's lattice, between Pt(111) electrodes, with 1 N added for each outermost cation at the top face", "what_changes": "the film", "about": "These values are gathered from the members' own records, and the series may have further members that aren't given here. A pair of members is compared in the methods that have both. The methods disagree on it if two put it in opposite orders, each by more than any stated margin, and it's otherwise too close to tell if one is within that margin. Signs are counted likewise. A percentage is null where the mean size is within the margin. Agreement between methods doesn't show that they're right.", "quantities": [{"quantity": "the electron barrier at the top electrode, with the polarisation pointing towards it, with HSE06's band edges, in eV", "methods_and_checks": ["Each is a shorted, periodic stack at 0 K, relaxed in r²SCAN+rVV10 in VASP from one domain, with interfaces that the learned potential PET-MAD proposed. The other methods are single points on that structure. The electrodes are strained onto the film, by amounts and in cells that can differ between members. An alloy is one ordered arrangement. A stack with an electrode of pure Fe, Co or Ni has collinear spin, and any other has no spin, even if it's magnetic. A barrier is the distance from the Fermi level to the film's band edge, extrapolated to its outermost cations along the straight line of the electrostatic potential at its middle's atoms, whose slope is the field. In a polar (001) fluorite that line is fitted with a tail from each face, which falls to 31% a plane, so its field is the one that the middle would have without the faces' distortions. The values with HSE06's edges are r²SCAN+rVV10's, moved by HSE06's shift of the edge in the film's bulk, so for one bulk their changes are r²SCAN+rVV10's own. These ideal interfaces miss our marks against measured ones, which are rough, oxidised and full of defects. Our 52 barriers with HSE06's edges are a mean of 0.6 eV (28%) off, counting three that we couldn't calculate as wholly wrong, and their changes between electrodes 0.47 eV (94%), with 71% of signs right. In GaN the Fermi level always came out too near the valence band, by up to 1.2 eV. In our own tests, HSE06 in the whole stack differed from its edges alone by a mean of 0.15 eV, and by up to 0.7 (25%). An electrode twice as thick moved two stacks' barriers by up to 0.07 eV (3%), and Quantum ESPRESSO matched VASP's PBEsol barriers to a mean of 0.01 eV (under 1%). Faces of nearly the same energy can have very different barriers, and the search can miss a lower one. Between HfO₂, Hf₀.₅Zr₀.₅O₂ and ZrO₂ on one electrode, beyond the usual shift between those films, 30% of the barriers differed by over 0.25 eV (14% of their mean), and the worst by 2.5 eV, which can reverse the change on switching. So such a difference may come from the face that was found, and not from the film or electrode."], "members": [{"member": "AlN", "note": "Its cell has 25 Å², with an electrode strained by up to 3%. It has doubts on a distorted electrode and the k-mesh.", "HSE06's edges on r²SCAN+rVV10's line-up": 2.39}, {"member": "Al₀.₆₇Sc₀.₃₃N", "note": "Its cell has 28 Å², with an electrode strained by up to 2%. ", "HSE06's edges on r²SCAN+rVV10's line-up": 2.08}]}, {"quantity": "the electron barrier at the top electrode, with the polarisation pointing towards it, in eV", "methods_and_checks": ["Each is a shorted, periodic stack at 0 K, relaxed in r²SCAN+rVV10 in VASP from one domain, with interfaces that the learned potential PET-MAD proposed. The other methods are single points on that structure. The electrodes are strained onto the film, by amounts and in cells that can differ between members. An alloy is one ordered arrangement. A stack with an electrode of pure Fe, Co or Ni has collinear spin, and any other has no spin, even if it's magnetic. A barrier is the distance from the Fermi level to the film's band edge, extrapolated to its outermost cations along the straight line of the electrostatic potential at its middle's atoms, whose slope is the field. In a polar (001) fluorite that line is fitted with a tail from each face, which falls to 31% a plane, so its field is the one that the middle would have without the faces' distortions. These ideal interfaces miss our marks against measured ones, which are rough, oxidised and full of defects. Our 52 barriers with HSE06's edges are a mean of 0.6 eV (28%) off, counting three that we couldn't calculate as wholly wrong, and their changes between electrodes 0.47 eV (94%), with 71% of signs right. In GaN the Fermi level always came out too near the valence band, by up to 1.2 eV. In our own tests, HSE06 in the whole stack differed from its edges alone by a mean of 0.15 eV, and by up to 0.7 (25%). An electrode twice as thick moved two stacks' barriers by up to 0.07 eV (3%), and Quantum ESPRESSO matched VASP's PBEsol barriers to a mean of 0.01 eV (under 1%). Faces of nearly the same energy can have very different barriers, and the search can miss a lower one. Between HfO₂, Hf₀.₅Zr₀.₅O₂ and ZrO₂ on one electrode, beyond the usual shift between those films, 30% of the barriers differed by over 0.25 eV (14% of their mean), and the worst by 2.5 eV, which can reverse the change on switching. So such a difference may come from the face that was found, and not from the film or electrode."], "members": [{"member": "AlN", "note": "Its cell has 25 Å², with an electrode strained by up to 3%. It has doubts on a distorted electrode and the k-mesh.", "r²SCAN+rVV10": 2.29, "PBEsol": 1.87, "LDA": 1.98, "RPBE": 1.91, "TASK": 3.11}, {"member": "Al₀.₆₇Sc₀.₃₃N", "note": "Its cell has 28 Å², with an electrode strained by up to 2%. ", "r²SCAN+rVV10": 1.75, "PBEsol": 1.44, "LDA": 1.41, "RPBE": 1.52, "TASK": 2.2}], "agreement": {"all methods": {"on_each_member's_sign": {"agree": 2, "disagree": 0}, "on_each_pair's_order": {"agree": 1, "disagree": 0}}, "PBEsol against r²SCAN+rVV10": {"on_each_member's_sign": {"agree": 2, "disagree": 0}, "on_each_pair's_order": {"agree": 1, "disagree": 0}, "mean_difference": -0.365, "mean_absolute_difference_as_percent_of_the_mean_size": 18.1, "mean_absolute_difference_in_changes_between_members_as_percent_of_their_mean_size": 20.4}, "LDA against r²SCAN+rVV10": {"on_each_member's_sign": {"agree": 2, "disagree": 0}, "on_each_pair's_order": {"agree": 1, "disagree": 0}, "mean_difference": -0.325, "mean_absolute_difference_as_percent_of_the_mean_size": 16.1, "mean_absolute_difference_in_changes_between_members_as_percent_of_their_mean_size": 5.6}, "RPBE against r²SCAN+rVV10": {"on_each_member's_sign": {"agree": 2, "disagree": 0}, "on_each_pair's_order": {"agree": 1, "disagree": 0}, "mean_difference": -0.305, "mean_absolute_difference_as_percent_of_the_mean_size": 15.1, "mean_absolute_difference_in_changes_between_members_as_percent_of_their_mean_size": 27.8}, "TASK against r²SCAN+rVV10": {"on_each_member's_sign": {"agree": 2, "disagree": 0}, "on_each_pair's_order": {"agree": 1, "disagree": 0}, "mean_difference": 0.635, "mean_absolute_difference_as_percent_of_the_mean_size": 31.4, "mean_absolute_difference_in_changes_between_members_as_percent_of_their_mean_size": 68.5}}}, {"quantity": "the electron barrier at the top electrode, with the polarisation pointing away from it, with HSE06's band edges, in eV", "methods_and_checks": ["Each is a shorted, periodic stack at 0 K, relaxed in r²SCAN+rVV10 in VASP from one domain, with interfaces that the learned potential PET-MAD proposed. The other methods are single points on that structure. The electrodes are strained onto the film, by amounts and in cells that can differ between members. An alloy is one ordered arrangement. A stack with an electrode of pure Fe, Co or Ni has collinear spin, and any other has no spin, even if it's magnetic. A barrier is the distance from the Fermi level to the film's band edge, extrapolated to its outermost cations along the straight line of the electrostatic potential at its middle's atoms, whose slope is the field. In a polar (001) fluorite that line is fitted with a tail from each face, which falls to 31% a plane, so its field is the one that the middle would have without the faces' distortions. The values with HSE06's edges are r²SCAN+rVV10's, moved by HSE06's shift of the edge in the film's bulk, so for one bulk their changes are r²SCAN+rVV10's own. These ideal interfaces miss our marks against measured ones, which are rough, oxidised and full of defects. Our 52 barriers with HSE06's edges are a mean of 0.6 eV (28%) off, counting three that we couldn't calculate as wholly wrong, and their changes between electrodes 0.47 eV (94%), with 71% of signs right. In GaN the Fermi level always came out too near the valence band, by up to 1.2 eV. In our own tests, HSE06 in the whole stack differed from its edges alone by a mean of 0.15 eV, and by up to 0.7 (25%). An electrode twice as thick moved two stacks' barriers by up to 0.07 eV (3%), and Quantum ESPRESSO matched VASP's PBEsol barriers to a mean of 0.01 eV (under 1%). Faces of nearly the same energy can have very different barriers, and the search can miss a lower one. Between HfO₂, Hf₀.₅Zr₀.₅O₂ and ZrO₂ on one electrode, beyond the usual shift between those films, 30% of the barriers differed by over 0.25 eV (14% of their mean), and the worst by 2.5 eV, which can reverse the change on switching. So such a difference may come from the face that was found, and not from the film or electrode."], "members": [{"member": "AlN", "note": "Its cell has 25 Å², with an electrode strained by up to 3%. It has doubts on a distorted electrode and the k-mesh.", "HSE06's edges on r²SCAN+rVV10's line-up": 4.13}, {"member": "Al₀.₆₇Sc₀.₃₃N", "note": "Its cell has 28 Å², with an electrode strained by up to 2%. ", "HSE06's edges on r²SCAN+rVV10's line-up": 2.58}]}, {"quantity": "the electron barrier at the top electrode, with the polarisation pointing away from it, in eV", "methods_and_checks": ["Each is a shorted, periodic stack at 0 K, relaxed in r²SCAN+rVV10 in VASP from one domain, with interfaces that the learned potential PET-MAD proposed. The other methods are single points on that structure. The electrodes are strained onto the film, by amounts and in cells that can differ between members. An alloy is one ordered arrangement. A stack with an electrode of pure Fe, Co or Ni has collinear spin, and any other has no spin, even if it's magnetic. A barrier is the distance from the Fermi level to the film's band edge, extrapolated to its outermost cations along the straight line of the electrostatic potential at its middle's atoms, whose slope is the field. In a polar (001) fluorite that line is fitted with a tail from each face, which falls to 31% a plane, so its field is the one that the middle would have without the faces' distortions. These ideal interfaces miss our marks against measured ones, which are rough, oxidised and full of defects. Our 52 barriers with HSE06's edges are a mean of 0.6 eV (28%) off, counting three that we couldn't calculate as wholly wrong, and their changes between electrodes 0.47 eV (94%), with 71% of signs right. In GaN the Fermi level always came out too near the valence band, by up to 1.2 eV. In our own tests, HSE06 in the whole stack differed from its edges alone by a mean of 0.15 eV, and by up to 0.7 (25%). An electrode twice as thick moved two stacks' barriers by up to 0.07 eV (3%), and Quantum ESPRESSO matched VASP's PBEsol barriers to a mean of 0.01 eV (under 1%). Faces of nearly the same energy can have very different barriers, and the search can miss a lower one. Between HfO₂, Hf₀.₅Zr₀.₅O₂ and ZrO₂ on one electrode, beyond the usual shift between those films, 30% of the barriers differed by over 0.25 eV (14% of their mean), and the worst by 2.5 eV, which can reverse the change on switching. So such a difference may come from the face that was found, and not from the film or electrode."], "members": [{"member": "AlN", "note": "Its cell has 25 Å², with an electrode strained by up to 3%. It has doubts on a distorted electrode and the k-mesh.", "r²SCAN+rVV10": 4.04, "PBEsol": 3.5, "LDA": 3.58, "RPBE": 3.59, "TASK": 4.99}, {"member": "Al₀.₆₇Sc₀.₃₃N", "note": "Its cell has 28 Å², with an electrode strained by up to 2%. ", "r²SCAN+rVV10": 2.25, "PBEsol": 1.88, "LDA": 1.85, "RPBE": 2.01, "TASK": 2.78}], "agreement": {"all methods": {"on_each_member's_sign": {"agree": 2, "disagree": 0}, "on_each_pair's_order": {"agree": 1, "disagree": 0}}, "PBEsol against r²SCAN+rVV10": {"on_each_member's_sign": {"agree": 2, "disagree": 0}, "on_each_pair's_order": {"agree": 1, "disagree": 0}, "mean_difference": -0.455, "mean_absolute_difference_as_percent_of_the_mean_size": 14.5, "mean_absolute_difference_in_changes_between_members_as_percent_of_their_mean_size": 9.5}, "LDA against r²SCAN+rVV10": {"on_each_member's_sign": {"agree": 2, "disagree": 0}, "on_each_pair's_order": {"agree": 1, "disagree": 0}, "mean_difference": -0.43, "mean_absolute_difference_as_percent_of_the_mean_size": 13.7, "mean_absolute_difference_in_changes_between_members_as_percent_of_their_mean_size": 3.4}, "RPBE against r²SCAN+rVV10": {"on_each_member's_sign": {"agree": 2, "disagree": 0}, "on_each_pair's_order": {"agree": 1, "disagree": 0}, "mean_difference": -0.345, "mean_absolute_difference_as_percent_of_the_mean_size": 11.0, "mean_absolute_difference_in_changes_between_members_as_percent_of_their_mean_size": 11.7}, "TASK against r²SCAN+rVV10": {"on_each_member's_sign": {"agree": 2, "disagree": 0}, "on_each_pair's_order": {"agree": 1, "disagree": 0}, "mean_difference": 0.74, "mean_absolute_difference_as_percent_of_the_mean_size": 23.5, "mean_absolute_difference_in_changes_between_members_as_percent_of_their_mean_size": 23.5}}}, {"quantity": "the upward polarisation in the film's middle, as a share of the bulk's at the same strain, after relaxing from the upward state", "methods_and_checks": ["Each is a shorted, periodic stack at 0 K, relaxed in r²SCAN+rVV10 in VASP from one domain, with interfaces that the learned potential PET-MAD proposed. The other methods are single points on that structure. The electrodes are strained onto the film, by amounts and in cells that can differ between members. An alloy is one ordered arrangement. A stack with an electrode of pure Fe, Co or Ni has collinear spin, and any other has no spin, even if it's magnetic. The barriers' changes on switching also miss our mark. Eight are a mean of 0.7 eV (130%) from measured ones, which is worse than guessing no change. SrRuO₃'s screening length on BaTiO₃ is 2.1 and 3.4 times two measured ones. An electrode twice as thick moved two stacks' changes by 0.05 eV (14 and 10%). Faces of nearly the same energy can have very different barriers, and the search can miss a lower one. Between HfO₂, Hf₀.₅Zr₀.₅O₂ and ZrO₂ on one electrode, beyond the usual shift between those films, 30% of the barriers differed by over 0.25 eV (14% of their mean), and the worst by 2.5 eV, which can reverse the change on switching. So such a difference may come from the face that was found, and not from the film or electrode."], "members": [{"member": "AlN", "note": "Its cell has 25 Å², with an electrode strained by up to 3%. It has doubts on a distorted electrode and the k-mesh.", "r²SCAN+rVV10": 0.98}, {"member": "Al₀.₆₇Sc₀.₃₃N", "note": "Its cell has 28 Å², with an electrode strained by up to 2%. ", "r²SCAN+rVV10": 0.99}]}, {"quantity": "the downward polarisation in the film's middle, as a share of the bulk's at the same strain, after relaxing from the downward state", "methods_and_checks": ["Each is a shorted, periodic stack at 0 K, relaxed in r²SCAN+rVV10 in VASP from one domain, with interfaces that the learned potential PET-MAD proposed. The other methods are single points on that structure. The electrodes are strained onto the film, by amounts and in cells that can differ between members. An alloy is one ordered arrangement. A stack with an electrode of pure Fe, Co or Ni has collinear spin, and any other has no spin, even if it's magnetic. The barriers' changes on switching also miss our mark. Eight are a mean of 0.7 eV (130%) from measured ones, which is worse than guessing no change. SrRuO₃'s screening length on BaTiO₃ is 2.1 and 3.4 times two measured ones. An electrode twice as thick moved two stacks' changes by 0.05 eV (14 and 10%). Faces of nearly the same energy can have very different barriers, and the search can miss a lower one. Between HfO₂, Hf₀.₅Zr₀.₅O₂ and ZrO₂ on one electrode, beyond the usual shift between those films, 30% of the barriers differed by over 0.25 eV (14% of their mean), and the worst by 2.5 eV, which can reverse the change on switching. So such a difference may come from the face that was found, and not from the film or electrode."], "members": [{"member": "AlN", "note": "Its cell has 25 Å², with an electrode strained by up to 3%. It has doubts on a distorted electrode and the k-mesh.", "r²SCAN+rVV10": 0.99}, {"member": "Al₀.₆₇Sc₀.₃₃N", "note": "Its cell has 28 Å², with an electrode strained by up to 2%. ", "r²SCAN+rVV10": 0.99}]}, {"quantity": "the top electrode's electron barrier with the polarisation pointing away from it, less that with it pointing towards it, in eV", "methods_and_checks": ["Each is a shorted, periodic stack at 0 K, relaxed in r²SCAN+rVV10 in VASP from one domain, with interfaces that the learned potential PET-MAD proposed. The other methods are single points on that structure. The electrodes are strained onto the film, by amounts and in cells that can differ between members. An alloy is one ordered arrangement. A stack with an electrode of pure Fe, Co or Ni has collinear spin, and any other has no spin, even if it's magnetic. A barrier is the distance from the Fermi level to the film's band edge, extrapolated to its outermost cations along the straight line of the electrostatic potential at its middle's atoms, whose slope is the field. In a polar (001) fluorite that line is fitted with a tail from each face, which falls to 31% a plane, so its field is the one that the middle would have without the faces' distortions. A cubic electrode on a perovskite starts from one registry in both polarities, and otherwise each polarity has its own lowest interfaces. A change in their bonding can outweigh the imperfect screening, and reverse the sign. The barriers' changes on switching also miss our mark. Eight are a mean of 0.7 eV (130%) from measured ones, which is worse than guessing no change. SrRuO₃'s screening length on BaTiO₃ is 2.1 and 3.4 times two measured ones. An electrode twice as thick moved two stacks' changes by 0.05 eV (14 and 10%). Faces of nearly the same energy can have very different barriers, and the search can miss a lower one. Between HfO₂, Hf₀.₅Zr₀.₅O₂ and ZrO₂ on one electrode, beyond the usual shift between those films, 30% of the barriers differed by over 0.25 eV (14% of their mean), and the worst by 2.5 eV, which can reverse the change on switching. So such a difference may come from the face that was found, and not from the film or electrode."], "members": [{"member": "AlN", "note": "Its cell has 25 Å², with an electrode strained by up to 3%. It has doubts on a distorted electrode and the k-mesh.", "r²SCAN+rVV10": 1.74, "PBEsol": 1.63, "LDA": 1.59, "RPBE": 1.68, "TASK": 1.88}, {"member": "Al₀.₆₇Sc₀.₃₃N", "note": "Its cell has 28 Å², with an electrode strained by up to 2%. "}]}, {"quantity": "the top electrode's effective screening length, in Å", "methods_and_checks": ["Each is a shorted, periodic stack at 0 K, relaxed in r²SCAN+rVV10 in VASP from one domain, with interfaces that the learned potential PET-MAD proposed. The other methods are single points on that structure. The electrodes are strained onto the film, by amounts and in cells that can differ between members. An alloy is one ordered arrangement. A stack with an electrode of pure Fe, Co or Ni has collinear spin, and any other has no spin, even if it's magnetic. A barrier is the distance from the Fermi level to the film's band edge, extrapolated to its outermost cations along the straight line of the electrostatic potential at its middle's atoms, whose slope is the field. In a polar (001) fluorite that line is fitted with a tail from each face, which falls to 31% a plane, so its field is the one that the middle would have without the faces' distortions. The effective screening length is ε₀ times the barrier's change on switching, over the displacement field's. A cubic electrode on a perovskite starts from one registry in both polarities, and otherwise each polarity has its own lowest interfaces. A change in their bonding can outweigh the imperfect screening, and reverse the sign. The barriers' changes on switching also miss our mark. Eight are a mean of 0.7 eV (130%) from measured ones, which is worse than guessing no change. SrRuO₃'s screening length on BaTiO₃ is 2.1 and 3.4 times two measured ones. An electrode twice as thick moved two stacks' changes by 0.05 eV (14 and 10%). Faces of nearly the same energy can have very different barriers, and the search can miss a lower one. Between HfO₂, Hf₀.₅Zr₀.₅O₂ and ZrO₂ on one electrode, beyond the usual shift between those films, 30% of the barriers differed by over 0.25 eV (14% of their mean), and the worst by 2.5 eV, which can reverse the change on switching. So such a difference may come from the face that was found, and not from the film or electrode."], "members": [{"member": "AlN", "note": "Its cell has 25 Å², with an electrode strained by up to 3%. It has doubts on a distorted electrode and the k-mesh.", "r²SCAN+rVV10": 0.059}, {"member": "Al₀.₆₇Sc₀.₃₃N", "note": "Its cell has 28 Å², with an electrode strained by up to 2%. "}]}, {"quantity": "the built-in voltage, as the top's electron barrier less the bottom's at no displacement field, in V", "methods_and_checks": ["Each is a shorted, periodic stack at 0 K, relaxed in r²SCAN+rVV10 in VASP from one domain, with interfaces that the learned potential PET-MAD proposed. The other methods are single points on that structure. The electrodes are strained onto the film, by amounts and in cells that can differ between members. An alloy is one ordered arrangement. A stack with an electrode of pure Fe, Co or Ni has collinear spin, and any other has no spin, even if it's magnetic. A barrier is the distance from the Fermi level to the film's band edge, extrapolated to its outermost cations along the straight line of the electrostatic potential at its middle's atoms, whose slope is the field. In a polar (001) fluorite that line is fitted with a tail from each face, which falls to 31% a plane, so its field is the one that the middle would have without the faces' distortions. The four built-in voltages that we checked against measurements were a mean of 1.3 V (about 190%) off, and two had the wrong sign. Faces of nearly the same energy can have very different barriers, and the search can miss a lower one. Between HfO₂, Hf₀.₅Zr₀.₅O₂ and ZrO₂ on one electrode, beyond the usual shift between those films, 30% of the barriers differed by over 0.25 eV (14% of their mean), and the worst by 2.5 eV, which can reverse the change on switching. So such a difference may come from the face that was found, and not from the film or electrode."], "members": [{"member": "AlN", "note": "Its cell has 25 Å², with an electrode strained by up to 3%. It has doubts on a distorted electrode and the k-mesh.", "r²SCAN+rVV10": -0.32, "PBEsol": -0.29, "LDA": -0.3, "RPBE": -0.29, "TASK": -0.35}, {"member": "Al₀.₆₇Sc₀.₃₃N", "note": "Its cell has 28 Å², with an electrode strained by up to 2%. "}]}, {"quantity": "the energy polarised upwards less downwards, in J/m²", "methods_and_checks": ["Each is a shorted, periodic stack at 0 K, relaxed in r²SCAN+rVV10 in VASP from one domain, with interfaces that the learned potential PET-MAD proposed. The other methods are single points on that structure. The electrodes are strained onto the film, by amounts and in cells that can differ between members. An alloy is one ordered arrangement. A stack with an electrode of pure Fe, Co or Ni has collinear spin, and any other has no spin, even if it's magnetic. These energies have no measured values to be checked against. Faces of nearly the same energy can have very different barriers, and the search can miss a lower one. Between HfO₂, Hf₀.₅Zr₀.₅O₂ and ZrO₂ on one electrode, beyond the usual shift between those films, 30% of the barriers differed by over 0.25 eV (14% of their mean), and the worst by 2.5 eV, which can reverse the change on switching. So such a difference may come from the face that was found, and not from the film or electrode."]}, {"quantity": "the energy of the change, with the film polarised upwards, in eV for each atom or OH added, removed or replaced, against the gases' molecules", "methods_and_checks": ["Each is a shorted, periodic stack at 0 K, relaxed in r²SCAN+rVV10 in VASP from one domain, with interfaces that the learned potential PET-MAD proposed. The other methods are single points on that structure. The electrodes are strained onto the film, by amounts and in cells that can differ between members. An alloy is one ordered arrangement. A stack with an electrode of pure Fe, Co or Ni has collinear spin, and any other has no spin, even if it's magnetic. These energies have no measured values to be checked against. Faces of nearly the same energy can have very different barriers, and the search can miss a lower one. Between HfO₂, Hf₀.₅Zr₀.₅O₂ and ZrO₂ on one electrode, beyond the usual shift between those films, 30% of the barriers differed by over 0.25 eV (14% of their mean), and the worst by 2.5 eV, which can reverse the change on switching. So such a difference may come from the face that was found, and not from the film or electrode."], "members": [{"member": "AlN", "note": "Its cell has 25 Å², with an electrode strained by up to 3%. It has doubts on a distorted electrode and the k-mesh.", "r²SCAN+rVV10": 1.05, "PBEsol": 0.97, "LDA": 0.6, "RPBE": 1.6}, {"member": "Al₀.₆₇Sc₀.₃₃N", "note": "Its cell has 28 Å², with an electrode strained by up to 2%. ", "r²SCAN+rVV10": 0.65, "PBEsol": 0.59, "LDA": 0.25, "RPBE": 1.19}], "agreement": {"all methods": {"on_each_member's_sign": {"agree": 2, "disagree": 0}, "on_each_pair's_order": {"agree": 1, "disagree": 0}}, "PBEsol against r²SCAN+rVV10": {"on_each_member's_sign": {"agree": 2, "disagree": 0}, "on_each_pair's_order": {"agree": 1, "disagree": 0}, "mean_difference": -0.07, "mean_absolute_difference_as_percent_of_the_mean_size": 8.2, "mean_absolute_difference_in_changes_between_members_as_percent_of_their_mean_size": 5.0}, "LDA against r²SCAN+rVV10": {"on_each_member's_sign": {"agree": 2, "disagree": 0}, "on_each_pair's_order": {"agree": 1, "disagree": 0}, "mean_difference": -0.425, "mean_absolute_difference_as_percent_of_the_mean_size": 50.0, "mean_absolute_difference_in_changes_between_members_as_percent_of_their_mean_size": 12.5}, "RPBE against r²SCAN+rVV10": {"on_each_member's_sign": {"agree": 2, "disagree": 0}, "on_each_pair's_order": {"agree": 1, "disagree": 0}, "mean_difference": 0.545, "mean_absolute_difference_as_percent_of_the_mean_size": 64.1, "mean_absolute_difference_in_changes_between_members_as_percent_of_their_mean_size": 2.5}}}, {"quantity": "the energy of the change, with the film polarised downwards, in eV for each atom or OH added, removed or replaced, against the gases' molecules", "methods_and_checks": ["Each is a shorted, periodic stack at 0 K, relaxed in r²SCAN+rVV10 in VASP from one domain, with interfaces that the learned potential PET-MAD proposed. The other methods are single points on that structure. The electrodes are strained onto the film, by amounts and in cells that can differ between members. An alloy is one ordered arrangement. A stack with an electrode of pure Fe, Co or Ni has collinear spin, and any other has no spin, even if it's magnetic. These energies have no measured values to be checked against. Faces of nearly the same energy can have very different barriers, and the search can miss a lower one. Between HfO₂, Hf₀.₅Zr₀.₅O₂ and ZrO₂ on one electrode, beyond the usual shift between those films, 30% of the barriers differed by over 0.25 eV (14% of their mean), and the worst by 2.5 eV, which can reverse the change on switching. So such a difference may come from the face that was found, and not from the film or electrode."], "members": [{"member": "AlN", "note": "Its cell has 25 Å², with an electrode strained by up to 3%. It has doubts on a distorted electrode and the k-mesh.", "r²SCAN+rVV10": 1.49, "PBEsol": 1.31, "LDA": 1.18, "RPBE": 1.37}, {"member": "Al₀.₆₇Sc₀.₃₃N", "note": "Its cell has 28 Å², with an electrode strained by up to 2%. ", "r²SCAN+rVV10": 1.44, "PBEsol": 1.32, "LDA": 1.11, "RPBE": 1.54}], "agreement": {"all methods": {"on_each_member's_sign": {"agree": 2, "disagree": 0}, "on_each_pair's_order": {"agree": 0, "disagree": 1}}, "PBEsol against r²SCAN+rVV10": {"on_each_member's_sign": {"agree": 2, "disagree": 0}, "on_each_pair's_order": {"agree": 0, "disagree": 0, "too_close_to_tell": 1}, "mean_difference": -0.15, "mean_absolute_difference_as_percent_of_the_mean_size": 10.2, "mean_absolute_difference_in_changes_between_members_as_percent_of_their_mean_size": 120.0}, "LDA against r²SCAN+rVV10": {"on_each_member's_sign": {"agree": 2, "disagree": 0}, "on_each_pair's_order": {"agree": 0, "disagree": 0, "too_close_to_tell": 1}, "mean_difference": -0.32, "mean_absolute_difference_as_percent_of_the_mean_size": 21.8, "mean_absolute_difference_in_changes_between_members_as_percent_of_their_mean_size": 40.0}, "RPBE against r²SCAN+rVV10": {"on_each_member's_sign": {"agree": 2, "disagree": 0}, "on_each_pair's_order": {"agree": 0, "disagree": 0, "too_close_to_tell": 1}, "mean_difference": -0.01, "mean_absolute_difference_as_percent_of_the_mean_size": 7.5, "mean_absolute_difference_in_changes_between_members_as_percent_of_their_mean_size": 440.0}}}]}